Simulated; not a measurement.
{"formula": "C6H8Cl2N2O2Zn", "space_group": "Pc", "property": "refractive index and optical absorption", "method": {"name": "r²SCAN+rVV10 by independent particles, moved to HSE06's gap, without excitons, local fields, phonons or spin–orbit coupling", "program": "dft", "known_error": "In our tests on 54 crystals with direct gaps over 1.2 eV, it missed the refractive index measured below the gap by 3% on average, while Abbe numbers were about a quarter too high, and absorption near the edge was often only half the measured."}, "notes": ["Local fields would lower the index and the absorption most for light polarised perpendicular to its chains.", "Coordinates of k are in the reciprocal axes of the conventional cell.", "The remaining notes are on the crystal's structure and ground state.", "The gap in r²SCAN+rVV10 is typically 20 to 30% too narrow, by our tests."], "structure": {"cell": {"a": 4.815, "b": 10.34, "c": 9.874, "beta": 102.95}, "sites": [["N", "2a", 0, 0.2068, 0], ["N", "2a", 0.1924, 0.2624, 0.8311], ["H", "2a", 0.1302, 0.0075, 1.0164], ["H", "2a", 0.1844, 0.2917, 0.6216], ["H", "2a", 0.1778, 0.4347, 0.7218], ["H", "2a", 0.375, 0.0794, 0.7973], ["H", "2a", 0.4985, 0.3455, 0.7381], ["H", "2a", 0.7279, 0.3019, 0.1034], ["H", "2a", 0.7382, 0.1319, 0.1221], ["H", "2a", 0.9632, 0.4026, 0.925], ["Zn", "2a", 0.6305, 0.2623, 0.4254], ["C", "2a", 0.0408, 0.3053, 0.9188], ["C", "2a", 0.0863, 0.231, 0.255], ["C", "2a", 0.1339, 0.0986, 0.9641], ["C", "2a", 0.2541, 0.1336, 0.8575], ["C", "2a", 0.2682, 0.3386, 0.7208], ["C", "2a", 0.8682, 0.2177, 0.118], ["O", "2a", 0.3463, 0.2253, 0.2516], ["O", "2a", 0.9984, 0.2466, 0.3641], ["Cl", "2a", 0.5908, 0.4657, 0.4918], ["Cl", "2a", 0.6743, 0.1135, 0.591]], "relaxed_in": "r²SCAN+rVV10", "starting_structure": "a measured one from the Crystallography Open Database"}, "values": {"refractive_index_at_long_wavelengths": 1.66, "electronic_permittivity": 2.74, "refractive_index_at_589_nm": 1.68, "refractive_index_at_589_nm_by_polarisation": {"at 43° from a": 1.59, "along b": 1.69, "at 30° from c": 1.75}, "birefringence_at_long_wavelengths": 0.157, "birefringence_at_589_nm": 0.168, "abbe_number": 42, "onset_of_direct_absorption_at_1_per_μm_eV": 5.84, "onset_above_band_gap_eV": 0.01, "onset_of_direct_absorption_at_10_per_μm_eV": 5.87, "direct_absorption_at_589_nm_per_μm": 0, "efficiency_of_an_ideal_solar_cell_0.5_μm_thick_by_direct_absorption_percent": 0.0}, "ground_state": {"method": "r²SCAN+rVV10", "program": "dft", "energy_above_hull_meV_per_atom": 198, "magnetic_order": "none"}, "notes_on_the_results": {"notes": ["Every transition is moved up by 0.97 eV, which makes the least direct gap 5.84 eV, as in HSE06. That is also its band gap, to within 0.02 eV.", "The transition across r²SCAN+rVV10's least direct gap, at a point near k = (0.45, 0, 0.22), is allowed: its Kane energy 2|p|²/m is 1.00 eV, as a mean over polarisations. That is summed over the 2 transitions within about 0.03 eV of the lowest. Another strong transition lies only 0.09 eV higher, and isn't counted.", "Some polarisation reaches 1 per μm at 5.84 eV, and at 5.98 eV all of them do, a spread of 0.14 eV. The first polarisation lies along b and the last perpendicular to the ab plane, 90° apart.", "Up to 13 eV, the mean ε₂, smoothed, has 5 peaks, of which the lowest in energy and the most prominent are 1.5 at 6.0 eV, 3.0 at 6.9 eV, 2.5 at 7.5 eV and 2.5 at 10.1 eV.", "The onsets share the error of HSE06's gap. In our tests on crystals other than halides to which it gave 4 to 6 eV, HSE06 missed 14 measured band gaps by 0.4 eV on average, nearly always too narrow, and 28 edges of absorption by as much, either way.", "The remaining notes are on the crystal's structure and ground state.", "Its volume ends 5% smaller than in the measured structure from which it began. The calculation leaves out thermal and zero-point expansion."]}, "run_times": {"this_property": ["HSE06 single point with band energies (42 atoms, 12 k-points, bands at 8 k-points): 63 s on 16 vCPUs (AMD EPYC).", "r²SCAN+rVV10 single point with independent-particle optics, 2 runs (42 atoms, 45 k-points): 35 s (1 k-point for the optics, 73 empty bands) and 3.9 min (110 empty bands) on 16 vCPUs (AMD EPYC).", "Together these used 89 vCPU-minutes."]}}